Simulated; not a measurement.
{"formula": "SrRh6GeAs3", "space_group": "P-6m2", "property": "plasma frequency and Fermi velocity", "method": {"name": "r²SCAN", "program": "The DFT code and BoltzTraP2 26.3.1", "known_error": "In our tests on 28 metals, its plasma frequencies missed the measured ones by 13% in the median and were mostly too high, most of all in the magnets Fe and FeSn, at 1.7 and 2.6 times the measured."}, "notes": ["BoltzTraP2 interpolated the bands from 666 irreducible k-points. The sums over the Fermi surface are at 300 K, without spin–orbit coupling. The plasma frequency is Drude's, unscreened. All electrons are taken to have one mean free path λ, which isn't calculated. Correlations that make electrons heavier are left out."], "structure": {"cell": {"a": 7.23, "c": 3.834}, "sites": [["Sr", "1a", 0, 0, 0], ["Rh", "3j", 0.5356, 0.4644, 0], ["Rh", "3k", 0.2023, 0.7977, 0.5], ["Ge", "1c", "1/3", "2/3", 0], ["As", "3k", 0.8086, 0.1914, 0.5]], "relaxed_in": "r²SCAN", "starting_structure": "a calculated one, made by putting other elements into a structure from the Materials Project or the Crystallography Open Database and relaxing it with the learned potential PET-OMat"}, "values": {"plasma_frequency_eV": 3.05, "rms_fermi_velocity_1e5_m_per_s": 3.52, "resistivity_times_mean_free_path_1e-16_ohm_m2": 20.0, "lowest_plasma_frequency_eV": 2.95, "highest_plasma_frequency_eV": 3.11, "resistivity_times_mean_free_path_along_best_axis_1e-16_ohm_m2": 19.4, "resistivity_times_mean_free_path_along_worst_axis_1e-16_ohm_m2": 21.4}, "ground_state": {"method": "r²SCAN", "program": "dft", "energy_above_hull_meV_per_atom": 0, "magnetic_order": "none"}, "notes_on_the_results": {"notes": ["The plasma frequency is 3.11 eV in the ab plane and 2.95 along c, with a root mean square of 3.05. On their own k-mesh, these sums have 0.46 states per eV and atom at the Fermi level.", "The resistivity times λ is 19.4 × 10⁻¹⁶ Ω m² in the ab plane and 21.4 along c, with a harmonic mean of 20.0."]}, "run_times": {"this_property": ["r²SCAN single point with band energies (11 atoms, 360 k-points, bands at 56 k-points): 35 s on 4 vCPUs (AMD EPYC).", "r²SCAN single point with band energies, 6 runs (11 atoms, 360 k-points): from 18 s (bands at 108 k-points) to 50 s (bands at 666 k-points) on 16 vCPUs (AMD EPYC), summing to 3.4 min.", "BoltzTraP2, band interpolation and Boltzmann transport, 4 runs (11 atoms, 5 bands): from 3 s (56 irreducible k-points) to 6 s (666 irreducible k-points) on 4 vCPUs (Intel Xeon), summing to 15 s.", "Together these used 58 vCPU-minutes."]}}